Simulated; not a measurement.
{"formula": "C5H10ClNO", "space_group": "P2_12_12_1", "property": "orbital make-up of the electronic states", "method": {"name": "r²SCAN+rVV10, with Löwdin's projections of the states", "program": "our DFT code", "known_error": "In our tests on 61 crystals, our DFT code and VASP agreed within 0.05 eV on a centre and 1 point on a share nine times in ten, but another choice of orbitals often changes a share by 10 to 60% of itself, and typically moves a centre by 0.1 eV, or by 0.3 for an early metal's d and 0.7 for a metal's p."}, "notes": ["Our DFT code projects the states on free atoms' orbitals, made orthogonal by Löwdin's method, and our own script averages over energy, so counts and shares are approximate.", "A shell's centre is the mean energy of the middle 80% of its filled states, over all its element's atoms, and its marks are the means around their 10% and 90% points. Its count includes its share of the bonds, so a formally empty shell has one too.", "What a shell has below the lowest energy that is counted, as in the 2s bands of N, O and F, is left out, so its count can be short.", "Energies are from the valence-band top, and states are counted down to −12 eV. A shell may have gaps between its marks, so its centre is a mean and needn't be a level. Weight in a distant band can pull a mark far out, and the centre too.", "The shares of the highest filled and the lowest empty state are means over any states that are degenerate with them. Those within 0.3 eV can differ, since a flatter band nearby can outweigh that state.", "The rest of the states lies in shells that aren't named, such as most elements' outer s, or in no orbital, as between the atoms.", "The remaining notes are on the crystal's structure and ground state.", "In a crystal of molecules, the gap in r²SCAN+rVV10 was typically 35 to 45% narrower than by G₀W₀ in our tests."], "values": {"filled_shells": {"C 2p": {"electrons_per_atom": 2.8, "centre_eV": -4.61, "lower_mark_eV": -8.1, "upper_mark_eV": -2.4}, "H 1s": {"electrons_per_atom": 0.6, "centre_eV": -4.66, "lower_mark_eV": -8.7, "upper_mark_eV": -1.7}, "O 2p": {"electrons_per_atom": 4.6, "centre_eV": -4.92, "lower_mark_eV": -9.1, "upper_mark_eV": -1.2}, "N 2p": {"electrons_per_atom": 2.9, "centre_eV": -4.51, "lower_mark_eV": -8.5, "upper_mark_eV": -0.7}, "Cl 3p": {"electrons_per_atom": 5.7, "centre_eV": -0.24, "lower_mark_eV": -1.0, "upper_mark_eV": 0.0}}, "shares_within_0.3_eV_of_the_valence_band_top_percent": {"Cl 3p": 90, "C 2p": 4, "N 2p": 2, "H 1s": 2, "O 2p": 1, "the rest": 1}, "shares_within_0.3_eV_of_the_conduction_band_bottom_percent": {"C 2p": 49, "N 2p": 19, "H 1s": 15, "O 2p": 11, "the rest": 6}, "shares_of_the_highest_filled_state_percent": {"Cl 3p": 82, "C 2p": 6, "N 2p": 5, "H 1s": 3, "O 2p": 2, "the rest": 1}, "shares_of_the_lowest_empty_state_percent": {"C 2p": 48, "N 2p": 18, "H 1s": 16, "O 2p": 11, "the rest": 6}}, "structure": {"cell": {"a": 6.072, "b": 8.881, "c": 12.12}, "sites": [["C", "4a", 0.0186, 0.0773, 0.0262], ["C", "4a", 0.0053, 0.0826, 0.6828], ["C", "4a", 0.1411, 0.9461, 0.6458], ["C", "4a", 0.1513, 0.8423, 0.1088], ["C", "4a", 0.167, 0.2154, 0.6797], ["H", "4a", -0.0008, 0.6523, 0.0957], ["H", "4a", 0.0344, 0.6722, 0.4229], ["H", "4a", 0.0698, 0.5664, 0.7365], ["H", "4a", 0.0537, 0.8735, 0.5879], ["H", "4a", 0.1049, 0.1209, 0.9538], ["H", "4a", 0.1226, 0.5111, 0.4999], ["H", "4a", 0.1275, 0.6028, 0.8759], ["H", "4a", 0.0986, 0.3186, 0.6452], ["H", "4a", 0.2054, 0.8792, 0.7144], ["H", "4a", 0.2378, 0.2424, 0.7603], ["O", "4a", 0.0112, 0.2652, 0.4297], ["N", "4a", 0.1711, 0.9858, 0.0887], ["Cl", "4a", 0.017, 0.461, 0.1386]], "relaxed_in": "r²SCAN+rVV10", "starting_structure": "a measured one from the Crystallography Open Database"}, "ground_state": {"method": "r²SCAN+rVV10", "program": "our DFT code", "energy_above_hull_meV_per_atom": 140, "magnetic_order": "none"}, "notes_on_the_results": {"notes": ["The remaining notes are on the crystal's structure and ground state.", "Its volume ends 6% smaller than in the measured structure from which it began. The calculation leaves out thermal and zero-point expansion."]}, "run_times": {"this_property": ["Our DFT code, r²SCAN+rVV10 single point with density of states (72 atoms, 36 k-points, 315-point k-mesh for the density of states): 2.5 min on 16 vCPUs (Intel Xeon)."]}}